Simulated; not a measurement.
{"formula": "Hf3FePd12", "space_group": "P4/mmm", "property": "Bader charges", "method": {"name": "r²SCAN, with Bader's analysis of the density", "program": "our DFT code", "known_error": "In our tests on over 100 crystals, our DFT code's and VASP's mean charges of an element differed by 0.01 e in the median, and by about 0.3 e at most, in perchlorates, where our DFT code's match a calculation with all the electrons."}, "notes": ["Sites are numbered by element in the order of the structure's list, and are given only where an element's atoms differ by 0.05 e or more.", "A Bader charge is not an oxidation state: in a salt it's usually smaller, and in an alloy it also counts how the atoms share the space.", "Our own script averages the atoms' charges, and gives any maximum of the density on a bond between two like atoms of a non-metal or metalloid to those atoms.", "Electrons between the atoms, as in an electride, count as an atom's unless the density has a maximum there.", "The values leave out spin–orbit coupling.", "The remaining notes are on the crystal's structure and ground state.", "r²SCAN can give a metal moments that are too large, or that the real one lacks, and can choose the wrong order."], "values": {"mean_charges_e": {"Hf": 1.84, "Fe": 0.83, "Pd": -0.53}, "charges_of_unlike_sites_e": {"Pd1": -0.61, "Pd2": -0.32, "Pd3": -0.59, "Pd4": -0.59, "Pd5": -0.47}, "mean_basin_volumes_Å3": {"Hf": 12.3, "Fe": 11.3, "Pd": 16.6}}, "structure": {"cell": {"a": 3.958, "c": 15.782}, "sites": [["Hf", "1a", 0, 0, 0], ["Hf", "2g", 0, 0, 0.2567], ["Fe", "1b", 0, 0, 0.5], ["Pd", "1c", 0.5, 0.5, 0], ["Pd", "1d", 0.5, 0.5, 0.5], ["Pd", "2h", 0.5, 0.5, 0.2519], ["Pd", "4i", 0, 0.5, 0.126], ["Pd", "4i", 0, 0.5, 0.3789]], "relaxed_in": "r²SCAN", "starting_structure": "a calculated one from the Alexandria database"}, "ground_state": {"method": "r²SCAN", "program": "our DFT code", "energy_above_hull_meV_per_atom": 0, "magnetic_order": "antiferromagnetic"}, "run_times": {"this_property": ["Our DFT code, r²SCAN single point with Bader charges (32 atoms, 288 k-points, spin-polarised): 3.2 min on 16 vCPUs (AMD EPYC)."]}}